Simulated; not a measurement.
{"formula": "Si(NH3)2F4", "space_group": "P2_1/c", "property": "refractive index and optical absorption", "method": {"name": "r²SCAN+rVV10 by independent particles, moved to HSE06's gap, without excitons, local fields, phonons or spin–orbit coupling", "program": "dft", "known_error": "In our tests on three crystals of molecules or rare-gas atoms the refractive index was 6 to 9% too high, partly because their relaxed cells are denser than the measured ones."}, "notes": ["The onsets rest on HSE06's gap, which is too narrow in such crystals, and leave out excitons, which lower a real edge and so take back much of that error, or reverse it. In our two tests, that gap lay 0.3 and 0.4 eV above the measured edge of absorption.", "The remaining notes are on the crystal's structure and ground state.", "In a crystal of molecules, the gap in r²SCAN+rVV10 was typically 35 to 45% narrower than by G₀W₀ in our tests."], "structure": {"cell": {"a": 4.963, "b": 7.276, "c": 6.227, "beta": 97.62}, "sites": [["Si", "2a", 0, 0, 0], ["N", "4e", 0.2415, 0.0401, 0.2579], ["H", "4e", 0.2071, 0.5577, 0.8688], ["H", "4e", 0.2175, 0.1673, 0.3216], ["H", "4e", 0.4382, 0.0265, 0.2281], ["F", "4e", 0.1152, 0.7173, 0.4976], ["F", "4e", 0.2422, 0.0691, 0.8502]], "relaxed_in": "r²SCAN+rVV10", "starting_structure": "a calculated one from the Materials Project"}, "values": {"refractive_index_at_long_wavelengths": 1.42, "electronic_permittivity": 2.01, "refractive_index_at_589_nm": 1.42, "refractive_index_at_589_nm_by_polarisation": {"at 36° from c": 1.41, "at 29° from a": 1.43, "along b": 1.43}, "birefringence_at_long_wavelengths": 0.02, "birefringence_at_589_nm": 0.02, "abbe_number": 110, "onset_of_direct_absorption_at_1_per_μm_eV": 8.9, "onset_above_band_gap_eV": 0.03, "onset_of_direct_absorption_at_10_per_μm_eV": 10.07, "direct_absorption_at_589_nm_per_μm": 0, "efficiency_of_an_ideal_solar_cell_0.5_μm_thick_by_direct_absorption_percent": 0.0}, "ground_state": {"method": "r²SCAN+rVV10", "program": "dft", "energy_above_hull_meV_per_atom": 0, "magnetic_order": "none"}, "notes_on_the_results": {"notes": ["Every transition is moved up by 1.40 eV, which makes the least direct gap 8.87 eV, as in HSE06. That is also its band gap.", "The transition across r²SCAN+rVV10's least direct gap, at Γ, is allowed: its Kane energy 2|p|²/m is 2.72 eV, as a mean over polarisations.", "Some polarisation reaches 1 per μm at 8.87 eV, and at 9.69 eV all of them do, a spread of 0.81 eV. The first polarisation lies at 38° from c and the last along b, 90° apart.", "Up to 16 eV, the mean ε₂, smoothed by 0.1 eV, has peaks of 1.7 at 13.7 eV and 1.7 at 15.1 eV."]}, "run_times": {"this_property": ["HSE06 single point with band energies (26 atoms, 24 k-points, bands at 4 k-points): 11 s on 16 vCPUs (AMD EPYC).", "r²SCAN+rVV10 single point with independent-particle optics (26 atoms, 84 k-points, 113 bands, k·p interpolation between the k-points): 24 s on 16 vCPUs (AMD EPYC).", "r²SCAN+rVV10 single point with independent-particle optics (26 atoms, 84 k-points, 1 k-point for the optics, 46 empty bands): 20 s on 16 vCPUs (Intel Xeon).", "Together these used 15 vCPU-minutes."]}}